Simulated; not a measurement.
{"formula": "YUS4", "space_group": "C2/m", "property": "electric field gradients and quadrupole couplings", "method": {"name": "r²SCAN+rVV10", "program": "dft", "known_error": "In our tests on 74 crystals, none a known magnet or with a U, 83 quadrupole couplings lay typically 10% from the measured ones, but small ones can be far off, and in four salts with nearly degenerate d orbitals Fe's Mössbauer splittings were mostly 1.6 to 3 times too large."}, "notes": ["The gradients are for atoms at rest. Vzz is the tensor's principal value of largest size. A coupling is the size of eQVzz/h, for the isotope's tabulated quadrupole moment Q (Stone, IAEA, INDC(NDS)-0833, 2021). A site's number counts its element's sites in the structure's order.", "Spin–orbit coupling is left out, which can move the gradients at and beside U. In our tests it moved some heavy elements' by next to nothing, and Bi's in Bi₂Se₃ by over half.", "The gradients are those of the magnetic state, whose order, uneven filling of the orbitals or slight distortion can give a site a gradient or an asymmetry that the structure's symmetry forbids. Where it makes a site's atoms differ, the largest is given. An NQR line leaves out the hyperfine field of that order, which would split it.", "The remaining notes are on the crystal's structure and ground state.", "A partly filled 5f shell has several states in r²SCAN, and a calculation can end in one that is up to 0.1 eV per atom above the lowest, with another gap and another ranking of the magnetic orders.", "The ground state's moments on uranium are the spins alone, without the orbital moments that spin–orbit coupling brings. The real moments on uranium, and their order, may be quite different, or they may vanish.", "r²SCAN puts the filled 5f levels of uranium too high and the empty ones too low, so the real gap may be much wider than r²SCAN's.", "With spin–orbit coupling a gap in r²SCAN+rVV10 is usually too narrow, so it needn't be nearer the real one than the gap without.", "r²SCAN+rVV10 can choose the wrong magnetic order, or give one to a crystal that really has none."], "caution": "Some of these results are doubtful; see the notes after them.", "values": {"sites": {"Y": {"Vzz_1e21_V_per_m2": 5.01, "asymmetry": 0.12}, "U": {"Vzz_1e21_V_per_m2": null}, "S1": {"Vzz_1e21_V_per_m2": -0.88, "asymmetry": 0.11, "Vzz_axis": "at 86° to its shortest bond (to U)", "isotope": "33S", "quadrupole_coupling_size_MHz": 1.48, "highest_NQR_line_MHz": 0.742}, "S2": {"Vzz_1e21_V_per_m2": 0.57, "asymmetry": 0.94, "Vzz_axis": "at 38° to its shortest bond (to U)", "isotope": "33S", "quadrupole_coupling_size_MHz": 0.963, "highest_NQR_line_MHz": 0.547}}}, "structure": {"cell": {"a": 11.694, "b": 4.034, "c": 6.851, "beta": 101.82}, "sites": [["Y", "2a", 0, 0, 0], ["U", "2d", 0, 0.5, 0.5], ["S", "4i", 0.1197, 0, 0.3893], ["S", "4i", 0.3803, 0, 0.1392]], "relaxed_in": "r²SCAN+rVV10", "starting_structure": "a calculated one from the Alexandria database"}, "ground_state": {"method": "r²SCAN+rVV10", "program": "dft", "energy_above_hull_meV_per_atom": 75, "magnetic_order": "antiferromagnetic"}, "notes_on_the_results": {"notes": ["In 10²¹ V/m², Vzz comes out as +30.2 (asymmetry 0.05) at U. That isn't given as a value, since the f shell may be partly filled, and this calculation can't be relied on for which of its orbitals are filled.", "By Löwdin's projections, S1's p orbital along the axis of Vzz holds 1.54 electrons, and the two across it 1.47 each on average; S2's p orbital along the axis of Vzz holds 1.51 electrons, and the two across it 1.54 each on average. These counts move charge from anions to cations, so they compare only between sites with like neighbours, and to about 0.03 electron. In our tests an imbalance of under 0.2 electron followed the gradient poorly.", "Where the asymmetry is near 1, Vzz's sign and axis say little."]}, "run_times": {"this_property": ["r²SCAN+rVV10 single point with electric field gradients (12 atoms, 144 k-points, spin-polarised): 73 s on 16 vCPUs (Intel Xeon).", "r²SCAN+rVV10 single point (12 atoms, 144 k-points, spin-polarised): 67 s on 16 vCPUs (Intel Xeon).", "Together these used 37 vCPU-minutes."]}}